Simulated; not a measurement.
{"formula": "KHg2F8", "space_group": "P-1", "property": "relaxed structure and formation energy", "method": {"name": "r²SCAN", "program": "our DFT code", "known_error": "On oxides and halides in our tests, it missed measured formation enthalpies by 0.07 eV per atom and volumes by 1% on average. Its competing phases and elements may have used any of our builds. Put on one zero, their energies agreed within 0.13 meV per atom in nine of ten, but about one magnetic run in fifty ended in another state."}, "notes": ["A learned potential took the relaxation's first steps, and DFT finished it. No distortion of lower symmetry was looked for, except any that an order of spins or orbitals brings, so the crystal may be unstable against one.", "The values with spin–orbit coupling rest on a further run, with no atom moved and the spins started along c. All the others leave it out. In our tests on six compounds, our DFT code and VASP differed by 0.01 eV per atom on average in the coupling's effect on the formation energy.", "The hull is built from a list of measured and predicted phases of these elements, in the same method. Most of those were relaxed by a learned potential and then loosely by DFT, which in a few left the potential's cell as it was.", "The states at the Fermi level are averaged over about 0.1 eV.", "A label such as F1 counts that element's sites, in the structure's order.", "The formation energy is relative to bcc K, solid Hg and F₂ molecules.", "Without a U, r²SCAN can turn an insulating oxide or halide with moments into a metal.", "r²SCAN can give a metal moments that are too large, or that the real one lacks, and can choose the wrong order."], "values": {"formation_energy_eV_per_atom": -1.535, "energy_above_hull_meV_per_atom": 7, "cohesive_energy_eV_per_atom": 2.34, "band_gap_eV": 0.0, "states_at_fermi_level_per_eV_per_atom": 0.35, "unenhanced_sommerfeld_coefficient_mJ_per_K2_per_mol_of_atoms": 0.82, "density_g_per_cm3": 5.93, "volume_Å3_per_atom": 15.07, "magnetic_order": "antiferromagnetic", "kind_of_order_is_decided_in_this_method": true, "net_moment_μB_per_formula_unit": 0.0, "formation_energy_with_spin_orbit_eV_per_atom": -1.554, "band_gap_with_spin_orbit_eV": 0.0, "states_at_fermi_level_with_spin_orbit_per_eV_per_atom": 0.36, "dimensions_of_bonding": 3, "is_polar": false, "nearest_neighbours_Å": {"Hg–F": 1.97, "K–F": 2.77}, "neighbours": {"K": "12 F at 2.77 to 3.36 Å [distorted KF₁₂ cuboctahedron; 2 more F at 4.00 Å]", "Hg": "6 F (4 at 1.97 to 2.00 and 2 at 2.65 to 2.69 Å) [HgF₄ square, angles 87 to 94°; 1 more F at 2.88 Å]", "F1": "1 Hg at 1.97 Å and 1 K at 2.88 Å", "F2": "2 Hg at 1.99 and 2.65 Å (106° apart) and 1 K at 2.92 Å", "F3": "2 Hg at 2.00 and 2.69 Å and 2 K at 2.77 and 3.24 Å", "F4": "1 Hg at 1.99 Å and 2 K at 2.79 and 3.36 Å"}, "shortest_distances_of_other_pairs_Å": {"Hg–Hg": 3.73}, "lowest_mixture_of_other_formulas": [{"formula": "KHgF4", "space_group": "I4/mcm", "share_of_atoms": 0.545, "formation_energy_eV_per_atom": -1.938, "structure_is_by_analogy": true}, {"formula": "HgF4", "space_group": "P2_1/c", "share_of_atoms": 0.455, "formation_energy_eV_per_atom": -1.067, "structure_is_from": "our own calculations"}], "energy_above_that_mixture_meV_per_atom": 7}, "structure": {"cell": {"a": 4.347, "b": 6.549, "c": 6.629, "alpha": 62.14, "beta": 86.9, "gamma": 83.48}, "sites": [["K", "1a", 0, 0, 0], ["Hg", "2i", 0.4232, 0.3322, 0.3118], ["F", "2i", 0.0575, 0.2731, 0.5127], ["F", "2i", 0.2123, 0.6206, 0.895], ["F", "2i", 0.3939, 0.0393, 0.2921], ["F", "2i", 0.4443, 0.6501, 0.2758]], "relaxed_in": "r²SCAN", "before_relaxation": {"source": "a guess, made by putting other elements into another crystal's structure, and relaxing or resizing it with learned potentials", "space_group": "P1", "cell": {"a": 4.316, "b": 6.52, "c": 6.73, "alpha": 63.45, "beta": 85.73, "gamma": 82.8}, "sites": [["K", "1a", 0, 0, 0], ["Hg", "1a", 0.4092, 0.3251, 0.3111], ["Hg", "1a", 0.5644, 0.6609, 0.705], ["F", "1a", 0.0445, 0.2688, 0.5109], ["F", "1a", 0.1938, 0.6187, 0.9031], ["F", "1a", 0.3899, 0.0323, 0.296], ["F", "1a", 0.4274, 0.6372, 0.2833], ["F", "1a", 0.5415, 0.3497, 0.7313], ["F", "1a", 0.5875, 0.9526, 0.7224], ["F", "1a", 0.7801, 0.3671, 0.1134], ["F", "1a", 0.9284, 0.7158, 0.5049]]}}, "notes_on_the_results": {"notes": ["The crystal's relaxation began in space group P1 with 11 atoms in the primitive cell, and ended within 0.03 Å of the higher symmetry of space group P-1.", "Through its 6 F, Hg shares edges with 2 Hg. That count leaves out K.", "Another structure of this formula, one built by analogy with a form of KCe₂F₈, in space group P1, lies 1 meV per atom above the crystal, which counts as a tie, and has nearly the same volume.", "Its Fermi level lies about 0.3 eV above a gap of about 1.1 eV, with 2 electrons between them for every 22 atoms."]}, "run_times": {"relaxation_and_ground_state": ["The learned potential PET-MAD, first guess at the structure, which DFT may not use (11 atoms): 12 s on 4 vCPUs (AMD EPYC).", "Our DFT code, r²SCAN single point (11 atoms, 60 k-points, spin-polarised): 52 s on 4 vCPUs (Intel Xeon).", "Our DFT code, r²SCAN single point, 23 runs (light settings): from 8 s (11 atoms, 180 k-points, spin-polarised) to 48 s (22 atoms, 100 k-points, spin-polarised) on 16 vCPUs, summing to 9.2 min.", "Our DFT code, r²SCAN relaxation, 6 runs: from 54 s (22 atoms, 280 k-points, spin-polarised, 5 steps) to 2.1 min (22 atoms, 120 k-points, spin-polarised, 8 steps) on 16 vCPUs, summing to 8.5 min.", "Our DFT code, r²SCAN single point with band energies (22 atoms, 280 k-points, bands at 324 k-points, spin-polarised): 1.7 min on 16 vCPUs (Intel Xeon).", "Our DFT code, r²SCAN single point with density of states (22 atoms, 72 k-points, 576-point k-mesh for the density of states, spin-polarised): 25 s on 16 vCPUs (AMD EPYC).", "Our DFT code, r²SCAN+SOC single point with density of states (22 atoms, 72 k-points, 576-point k-mesh for the density of states): 5.6 min on 16 vCPUs (Intel Xeon).", "Together these used 6.9 vCPU-hours."]}}